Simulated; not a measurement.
{"formula": "YBi5", "space_group": "Cmmm", "property": "electric field gradients and quadrupole couplings", "method": {"name": "r²SCAN+rVV10", "program": "dft", "known_error": "In our tests on 74 crystals, 83 quadrupole couplings of various elements lay typically 10% from the measured ones, and within 25% four times in five, though small ones can be far off."}, "notes": ["The gradients are for atoms at rest. Vzz is the tensor's principal value of largest size. A coupling is the size of eQVzz/h, for the isotope's tabulated quadrupole moment Q (Stone, IAEA, INDC(NDS)-0833, 2021, and for Bi arXiv:2503.19488). A site's number counts its element's sites in the structure's order. The gradients are calculated with harder PAW data than usual, which can change the gradients at elements other than Bi by about a tenth.", "Spin–orbit coupling is left out, which can move the gradients at and beside Bi. In our tests it moved some heavy elements' by next to nothing, and Bi's in Bi₂Se₃ by over half."], "caution": "Some of these results are doubtful; see the notes after them.", "structure": {"cell": {"a": 4.517, "b": 16.802, "c": 4.815}, "sites": [["Y", "2a", 0, 0, 0], ["Bi", "2c", 0.5, 0, 0.5], ["Bi", "4i", 0, 0.3471, 0], ["Bi", "4j", 0, 0.1586, 0.5]], "relaxed_in": "r²SCAN+rVV10", "starting_structure": "a calculated one from the Alexandria database"}, "values": {"sites": {"Y": {"Vzz_1e21_V_per_m2": 1.79, "asymmetry": 0.66}, "Bi1": {"Vzz_1e21_V_per_m2": 83.8, "asymmetry": 0.01, "Vzz_axis": "along b", "isotope": "209Bi", "quadrupole_coupling_size_MHz": 855, "highest_NQR_line_MHz": 142}, "Bi2": {"Vzz_1e21_V_per_m2": 35.5, "asymmetry": 0.46, "Vzz_axis": "along c", "isotope": "209Bi", "quadrupole_coupling_size_MHz": 363, "highest_NQR_line_MHz": 59.4}, "Bi3": {"Vzz_1e21_V_per_m2": 7.42, "asymmetry": 0.45, "Vzz_axis": "along a", "isotope": "209Bi", "quadrupole_coupling_size_MHz": 75.7, "highest_NQR_line_MHz": 12.4}}}, "ground_state": {"method": "r²SCAN+rVV10", "program": "dft", "energy_above_hull_meV_per_atom": 146, "magnetic_order": "none"}, "notes_on_the_results": {"notes": ["At Bi3, a coarser mesh of k-points changes the gradient by 7%.", "By Löwdin's projections, Bi1's p orbital along the axis of Vzz holds 0.84 electrons, and the two across it 1.18 each on average; Bi2's p orbital along the axis of Vzz holds 0.95 electrons, and the two across it 1.12 each on average; Bi3's p orbital along the axis of Vzz holds 1.01 electrons, and the two across it 1.06 each on average. These counts move charge from anions to cations, so they compare only between sites with like neighbours, and to about 0.03 electron. In our tests such counts followed large changes of a gradient, but not always those of about 10%.", "At Y, a coarser mesh of k-points may change the gradient by up to a quarter, or by 0.04 × 10²¹ V/m² where it is small."]}, "run_times": {"this_property": ["r²SCAN+rVV10 single point with electric field gradients, 2 runs (6 atoms, 800 eV cutoff): 27 s (1,080 k-points) and 48 s (2,240 k-points) on 16 vCPUs (AMD EPYC).", "r²SCAN+rVV10 single point (6 atoms, 450 k-points): 22 s on 4 vCPUs (AMD EPYC).", "Together these used 21 vCPU-minutes."]}}